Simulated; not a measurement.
{"formula": "RbAgMn2Br8", "space_group": "P-3", "property": "electric field gradients and quadrupole couplings", "method": {"name": "r²SCAN+U+rVV10 (U = 1.7 eV on Mn)", "program": "dft", "known_error": "In our tests on 74 crystals, none a known magnet or with a U, 83 quadrupole couplings lay typically 10% from the measured ones, but small ones can be far off, and in four salts with nearly degenerate d orbitals Fe's Mössbauer splittings were mostly 1.6 to 3 times too large."}, "notes": ["The gradients are for atoms at rest. Vzz is the tensor's principal value of largest size. A coupling is the size of eQVzz/h, for the isotope's tabulated quadrupole moment Q (Stone, IAEA, INDC(NDS)-0833, 2021). A site's number counts its element's sites in the structure's order.", "The gradients are those of the magnetic state, whose order, uneven filling of the orbitals or slight distortion can give a site a gradient or an asymmetry that the structure's symmetry forbids. Where it makes a site's atoms differ, the largest is given. An NQR line leaves out the hyperfine field of that order, which would split it.", "The remaining notes are on the crystal's structure and ground state.", "r²SCAN+U+rVV10 can choose the wrong magnetic order, or give one to a crystal that really has none."], "caution": "Some of these results are doubtful; see the notes after them.", "values": {"sites": {"Rb": {"Vzz_1e21_V_per_m2": 0.05, "asymmetry": 0.0, "isotope": "87Rb", "quadrupole_coupling_size_MHz": 0.176, "highest_NQR_line_MHz": 0.088}, "Ag": {"Vzz_1e21_V_per_m2": -0.99, "asymmetry": 0.0}, "Mn": {"Vzz_1e21_V_per_m2": -0.39, "asymmetry": 0.0, "isotope": "55Mn", "quadrupole_coupling_size_MHz": 3.11, "highest_NQR_line_MHz": 0.934}, "Br1": {"Vzz_1e21_V_per_m2": 20.8, "asymmetry": 0.0, "Vzz_axis": "along c (towards a neighbouring Mn)", "isotope": "79Br", "quadrupole_coupling_size_MHz": 155, "highest_NQR_line_MHz": 77.5}, "Br2": {"Vzz_1e21_V_per_m2": 28.2, "asymmetry": 0.67, "Vzz_axis": "at 48° to its shortest bond (to Mn)", "isotope": "79Br", "quadrupole_coupling_size_MHz": 210, "highest_NQR_line_MHz": 113}}}, "structure": {"cell": {"a": 6.702, "c": 9.269}, "sites": [["Rb", "1a", 0, 0, 0], ["Ag", "1b", 0, 0, 0.5], ["Mn", "2d", "1/3", "2/3", 0.261], ["Br", "2d", "1/3", "2/3", -0.002], ["Br", "6g", -0.0256, 0.3073, 0.3279]], "relaxed_in": "r²SCAN+U+rVV10 (U = 1.7 eV on Mn)", "starting_structure": "a calculated one from the Alexandria database"}, "ground_state": {"method": "r²SCAN+U+rVV10", "program": "dft", "energy_above_hull_meV_per_atom": 96, "magnetic_order": "ferrimagnetic"}, "notes_on_the_results": {"notes": ["By Löwdin's projections, Br1's p orbital along the axis of Vzz holds 1.73 electrons, and the two across it 1.91 each on average; Br2's p orbital along the axis of Vzz holds 1.68 electrons, and the two across it 1.90 each on average. These counts move charge from anions to cations, so they compare only between sites with like neighbours, and to about 0.03 electron. In our tests such counts followed large changes of a gradient, but not always those of about 10%.", "At Rb, Ag and Mn, a coarser mesh of k-points may change the gradient by up to a quarter, or by 0.04 × 10²¹ V/m² where it is small.", "The remaining notes are on the crystal's structure and ground state.", "The Mn ions lie on a symmetry axis and, by a rough count from the net moment, may have their d level partly filled, and no run started from a Jahn–Teller distortion that alternates from ion to ion. So r²SCAN+U+rVV10 could have missed a gap that needs such a distortion, or an order of the orbitals or charges.", "The electrons with a U may settle in several states, and this is the lowest that a search found in this cell.", "The crystal comes out as a metal with its U, which suits insulators: a U favours moments, and an order of charges or orbitals that would open a gap can be missed."]}, "run_times": {"this_property": ["r²SCAN+U+rVV10 single point with electric field gradients, 2 runs (12 atoms, spin-polarised): 51 s (288 k-points) and 80 s (648 k-points) on 16 vCPUs (Intel Xeon).", "r²SCAN+U+rVV10 single point (12 atoms, 288 k-points, spin-polarised): 87 s on 16 vCPUs (Intel Xeon).", "Together these used 58 vCPU-minutes."]}}